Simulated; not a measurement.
{"formula": "ZnIn2Te2Se2", "space_group": "C2", "property": "dielectric response", "method": {"name": "r²SCAN perturbation theory for the field, and r²SCAN+rVV10 finite displacements for the vibrations, at 0 K", "program": "dft", "known_error": "In our tests against measurements, in r²SCAN, electronic permittivities of main-group and closed-shell compounds were typically 4% too high (65 crystals), and static ones under 20 were 4% off (85, mostly measured at room temperature)."}, "notes": ["In our tests on crystals that have gaps under 1.5 eV and no Pb or Bi, the electronic permittivity was up to 40% off.", "The indices and the reflectance, at normal incidence, hold well below the gap and above the vibrations, and the polarisability is by Clausius and Mossotti's relation. A single permittivity is a mean over directions, and the single index and the reflectance follow from the mean electronic permittivity. The principal indices are listed lowest first, and the birefringence is their spread.", "Tensors have x along a and y in the plane of a and b, and a Born tensor is that of the atom at its site's listed position, with a row for each direction of the field. An element's sites are numbered in the structure's order.", "The listed frequencies are harmonic, at Γ and transverse, with each degenerate set given once. Stability away from Γ wasn't calculated.", "The static permittivity is for a cell that keeps its shape, so it leaves out any part from a piezoelectric strain.", "The values leave out spin–orbit coupling.", "The remaining notes are on the crystal's structure and ground state.", "Without spin–orbit coupling, a narrow gap in r²SCAN+rVV10 of a compound of Sb, Te, Hg or Tl can be too wide as well as too narrow.", "With spin–orbit coupling a gap in r²SCAN+rVV10 is usually too narrow, so it needn't be nearer the real one than the gap without."], "caution": "Some of these results are doubtful; see the notes after them.", "structure": {"cell": {"a": 8.342, "b": 11.852, "c": 5.961, "beta": 134.11}, "sites": [["Zn", "2a", 0, 0, 0], ["In", "2a", 0, 0.4974, 0], ["In", "2b", 0, 0.235, 0.5], ["Te", "4c", 0.2069, 0.8595, 0.4769], ["Se", "4c", 0.2457, 0.623, 0.9719]], "relaxed_in": "r²SCAN+rVV10", "starting_structure": "a calculated one from the Open Quantum Materials Database"}, "values": {"static_permittivity": 11.1, "electronic_permittivity": 7.9, "ionic_permittivity": 3.22, "refractive_index": 2.81, "principal_refractive_indices": [2.759, 2.766, 2.904], "birefringence": 0.146, "reflectance_below_the_gap": 0.226, "electronic_polarisability_Å3_per_formula_unit": 35.2, "static_permittivity_tensor": [[11.4, 0, 0.1], [0, 11.2, 0], [0.1, 0, 10.8]], "electronic_permittivity_tensor": [[8.43, 0, 0.01], [0, 7.61, 0], [0.01, 0, 7.65]], "born_charges_e": [{"site": "Zn", "mean": 2.1, "tensor": [[2.19, 0, 0.36], [0, 1.95, 0], [-0.5, 0, 2.15]]}, {"site": "In1", "mean": 2.8, "tensor": [[2.84, 0, -0.5], [0, 2.65, 0], [0.72, 0, 2.9]]}, {"site": "In2", "mean": 2.77, "tensor": [[2.63, 0, 0.24], [0, 3.14, 0], [-0.19, 0, 2.54]]}, {"site": "Te", "mean": -1.69, "tensor": [[-1.21, 0.84, 0.04], [0.37, -1.7, -0.01], [0.07, -0.05, -2.15]]}, {"site": "Se", "mean": -2.14, "tensor": [[-2.62, 0, -0.09], [-0.04, -2.17, -0.65], [-0.09, -0.45, -1.65]]}], "infrared_active_frequencies_cm-1": [55, 61, 67, 68, 81, 88, 118, 148, 156, 161, 169, 179, 182, 182, 190, 193, 198, 201], "permittivity_that_each_adds": [0.03, 0.08, 0.07, 0.01, 0.08, 0.34, 0.02, 0.0, 0.08, 0.41, 0.3, 0.48, 0.1, 0.14, 0.38, 0.53, 0.0, 0.18], "other_optical_frequencies_cm-1": [], "highest_polar_longitudinal_frequency_cm-1": 217}, "ground_state": {"method": "r²SCAN+rVV10", "program": "dft", "energy_above_hull_meV_per_atom": 17, "magnetic_order": "none"}, "notes_on_the_results": {"notes": ["The least direct gap is only 1.10 eV in r²SCAN+rVV10, whose gaps are usually too narrow, so the electronic permittivity and the figures that grow with it may be too large. In our tests r²SCAN's ε∞ was 7% above measurement in GaAs, but 29% in Cu₂O, whose band edge has d states.", "Of the 3.22 that the ions add to the mean permittivity, 0.53 comes from the vibration at 193 cm⁻¹ (kinetic energy 35% Se, 35% Zn and 27% In), 0.48 from that at 179 cm⁻¹ (40% Zn, 24% In, 24% Se and 12% Te) and 0.41 from that at 161 cm⁻¹ (67% Zn and 28% Te). The lowest vibration that adds 0.1 or more is at 88 cm⁻¹ (46% Te, 44% In and 10% Se), and adds 0.34. The polar vibrations' mean frequency, weighted by what each adds and taken over inverse squares, is 134 cm⁻¹. That leaves out those under 61 cm⁻¹, which together add only 0.03.", "The lowest optical vibration's kinetic energy is 36% In, 35% Te, 18% Se and 11% Zn, and the highest one's 60% Se and 39% In."]}, "run_times": {"this_property": ["r²SCAN+rVV10 finite-difference Γ-point phonons with their ground state (7 atoms, 128 k-points): 63 s on 16 vCPUs (AMD EPYC).", "r²SCAN DFPT permittivity and Born charges with their ground state (7 atoms, 128 k-points, further k-points of its own for the field's response): 60 s on 16 vCPUs (AMD EPYC).", "Together these used 33 vCPU-minutes."]}}